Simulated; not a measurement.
{"formula": "Sr2ZnPtO6", "space_group": "C2/m", "property": "band gap", "method": {"name": "HSE06, without phonons or spin–orbit coupling", "program": "dft", "known_error": "In our one test on a magnet of a 4d or 5d metal HSE06's gap was about 2 eV wider than the measured one, and in 44 magnetic insulators of 3d metals it missed by 0.7 eV on average."}, "notes": ["The least direct gap is taken within one spin.", "HSE06's band edges were sought on its k-mesh, at points where the ground state's bands lie at or near their edges, and where its own levels pointed to a narrower gap. So a place that symmetry doesn't fix is usually taken from those bands, and is only rough.", "HSE06 with spin–orbit coupling isn't set up here for magnets.", "Spin–orbit coupling, which is left out, may change this gap.", "Coordinates of k are in the reciprocal axes of the conventional cell.", "The remaining notes are on the crystal's structure and ground state.", "Without a U, r²SCAN can turn an insulating oxide or halide with moments into a metal.", "The magnetic orders were compared without spin–orbit coupling, which is strong on Pt, and can change which is lowest.", "r²SCAN can give a metal moments that are too large, or that the real one lacks, and can choose the wrong order."], "caution": "Some of these results are doubtful; see the notes after them.", "structure": {"cell": {"a": 9.667, "b": 5.567, "c": 5.678, "beta": 125.69}, "sites": [["Sr", "4i", 0.2502, 0, 0.7473], ["Zn", "2a", 0, 0, 0], ["Pt", "2d", 0, 0.5, 0.5], ["O", "4i", 0.256, 0, 0.1929], ["O", "8j", 0.0338, 0.2547, 0.2919]], "relaxed_in": "r²SCAN", "starting_structure": "a calculated one from the Open Quantum Materials Database"}, "values": {"band_gap_eV": 0.47, "gap_type": "indirect", "valence_top_at": "near k = (0.51, 0.31, −0.64)", "conduction_bottom_at": "zone-boundary point k = (0, 0, 0.5)", "least_direct_gap_eV": 0.68, "least_direct_gap_at": "near k = (0.26, 0.27, −0.51)", "band_gap_with_spin_orbit_eV": null, "sizes_of_the_largest_moments_within_atomic_spheres_μB": {"Pt": 0.66, "O": 0.18}}, "ground_state": {"method": "r²SCAN", "program": "dft", "energy_above_hull_meV_per_atom": 34, "band_gap_eV": 0.0, "band_gap_with_spin_orbit_eV": 0.0, "magnetic_order": "ferromagnetic"}, "notes_on_the_results": {"notes": ["Both edges belong to the minority spin.", "HSE06 can hold up moments and open a false gap in a compound of a 4d or 5d metal that is really a metal, as many ruthenates and molybdates are.", "The remaining notes are on the crystal's structure and ground state.", "The crystal's relaxation began in space group P-1 with 10 atoms in the primitive cell, and ended within 0.03 Å of the higher symmetry of space group C2/m.", "Spin–orbit coupling takes the ground state's density of states at the Fermi level from 0.37 to 0.26 per eV per atom.", "By the formula's charges, its Pt has four 5d electrons, and in an octahedron spin–orbit coupling usually leaves such an ion with no moment (J = 0). So the real crystal may well have no moments on Pt, and no order of them. In our tests K₂OsBr₆ and Ba₂YIrO₆ kept their moments even with the coupling, though both are really non-magnetic (Warzanowski et al., doi:10.1103/PhysRevB.108.125120, 2023; and Hammerath et al., arXiv:1707.06027, 2017)."]}, "run_times": {"this_property": ["HSE06 single point with band energies, 5 runs (10 atoms, 5×5×5 k-mesh, spin-polarised): from 63 s (bands at 15 k-points) to 77 s (bands at 18 k-points) on 16 vCPUs (AMD EPYC), summing to 5.8 min.", "PBEsol+U single point, 4 runs (10 atoms, 3×3×3 k-mesh, spin-polarised): 5 to 6 s each on 4 vCPUs (AMD EPYC), summing to 22 s.", "PBEsol+U search for the lowest filling of the orbitals (10 atoms, 3×3×3 k-mesh, spin-polarised, light settings): 17 s on 4 vCPUs (AMD EPYC).", "Together these used 96 vCPU-minutes."]}}